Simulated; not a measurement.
{"formula": "Fe2MnGa", "space_group": "P4/mmm", "property": "relaxed structure and formation energy", "method": {"name": "r²SCAN", "program": "dft", "known_error": "On magnetic metals in our tests, it missed measured formation enthalpies by 0.08 eV per atom and volumes by 2% on average. Its competing phases and elements may have used one too. Put on one zero, their energies agreed within 0.13 meV per atom in nine of ten, but about one magnetic run in fifty ended in another state."}, "notes": ["A learned potential took the relaxation's first steps, and DFT finished it. No distortion of lower symmetry was looked for, except any that an order of spins or orbitals brings, so the crystal may be unstable against one.", "The hull is built from a list of measured and predicted phases of these elements, in the same method. Most of those were relaxed by a learned potential and then loosely by DFT, which in a few left the potential's cell as it was.", "In our tests the cohesive energies of 22 transition metals missed by 0.4 eV per atom on average, and a compound carries its elements' errors in proportion.", "The states at the Fermi level are averaged over about 0.1 eV.", "r²SCAN puts the magnetic metals Cr, Fe and Co too low in energy beside many of their compounds, so one that has been made can seem unstable, most of all where that element is among its competing phases. In our tests, the formation energies of CoSb, Co₂P, Zr₂Co, HfCo₂, FeGe, FeSi and Cr₃Si lay about 0.1 to 0.2 eV per atom above measured ones, but those of Pt's alloys with Cr or Fe (CrPt₃, FePt, FePt₃ and Fe₃Pt) lay about as far below.", "r²SCAN can give a metal moments that are too large, or that the real one lacks, and can choose the wrong order."], "values": {"formation_energy_eV_per_atom": -0.111, "energy_above_hull_meV_per_atom": 30, "cohesive_energy_eV_per_atom": 3.96, "band_gap_eV": 0.0, "states_at_fermi_level_per_eV_per_atom": 0.57, "unenhanced_sommerfeld_coefficient_mJ_per_K2_per_mol_of_atoms": 1.34, "density_g_per_cm3": 7.78, "volume_Å3_per_atom": 12.61, "magnetic_order": "ferromagnetic", "kind_of_order_is_decided_in_this_method": true, "net_moment_μB_per_formula_unit": 8.15, "dimensions_of_bonding": 3, "is_polar": false, "nearest_neighbours_Å": {"Fe–Fe": 2.54, "Mn–Ga": 2.54}, "neighbours": {"Fe": "4 Fe at 2.54 Å, 4 Mn at 2.66 Å and 4 Ga at 2.66 Å [cuboctahedron]", "Mn": "4 Ga at 2.54 Å and 8 Fe at 2.66 Å [cuboctahedron]", "Ga": "4 Mn at 2.54 Å and 8 Fe at 2.66 Å [cuboctahedron]"}, "shortest_distances_of_other_pairs_Å": {"Mn–Mn": 3.59, "Ga–Ga": 3.59}, "lowest_mixture_of_other_formulas": [{"formula": "Fe3Ga", "space_group": "Pm-3m", "share_of_atoms": 0.667, "formation_energy_eV_per_atom": -0.126, "structure_is_from": "the Materials Project"}, {"formula": "Mn3Ga", "space_group": "I4/mmm", "share_of_atoms": 0.333, "formation_energy_eV_per_atom": -0.172, "structure_is_from": "the Materials Project"}], "energy_above_that_mixture_meV_per_atom": 30}, "structure": {"cell": {"a": 3.588, "c": 3.919}, "sites": [["Fe", "2e", 0, 0.5, 0.5], ["Mn", "1a", 0, 0, 0], ["Ga", "1c", 0.5, 0.5, 0]], "relaxed_in": "r²SCAN", "before_relaxation": {"source": "a calculated one from the Open Quantum Materials Database", "space_group": "P4/mmm", "cell": {"a": 3.595, "c": 3.749}, "sites": [["Fe", "2e", 0, 0.5, 0.5], ["Mn", "1a", 0, 0, 0], ["Ga", "1c", 0.5, 0.5, 0]]}}, "notes_on_the_results": {"notes": ["The formation energy is relative to ferromagnetic bcc Fe, antiferromagnetic δ-Mn (lower in r²SCAN than its usual form) and α-Ga.", "Another structure of this formula, one from the Materials Project in space group I4/mmm, lies 57 meV per atom above the crystal."]}, "run_times": {"relaxation_and_ground_state": ["The learned potential PET-OMat, first guess at the structure, which DFT may not use (4 atoms): 9 s on 4 vCPUs (Intel Xeon).", "r²SCAN single point, 10 runs (spin-polarised): from 4 s (4 atoms, 864 k-points, light settings) to 26 s (8 atoms, 432 k-points, light settings) on 4 vCPUs, summing to 2.3 min.", "r²SCAN relaxation, 5 runs (spin-polarised): from 12 s (4 atoms, 768 k-points, 5 steps) to 48 s (8 atoms, 384 k-points, 6 steps) on 4 vCPUs, summing to 2.9 min.", "r²SCAN single point (4 atoms, 864 k-points, spin-polarised, light settings): 86 s on 4 vCPUs (Intel Xeon Platinum 8488C).", "r²SCAN single point with band energies (4 atoms, 4,056 k-points, bands at 370 k-points, spin-polarised): 27 s on 4 vCPUs (Intel Xeon Platinum 8375C).", "Together these used 29 vCPU-minutes."]}}